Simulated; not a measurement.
{"formula": "SrLuAgS3", "space_group": "C2/m", "property": "effective masses", "method": {"name": "r²SCAN without spin–orbit coupling or phonons, as the bare bands' conductivity masses, averaged over each edge's carriers at 300 K", "program": "The DFT code and BoltzTraP2 26.3.1", "known_error": "In our tests against HSE06 with spin–orbit coupling, r²SCAN's mean masses were 8% off for the electrons of 12 semiconductors and 13% off for the holes of nine, which were mostly too light."}, "notes": ["A carrier's mass is the harmonic mean over directions.", "The distance to the next band is the least at one k-point, among the states within 0.1 eV of the edge.", "Coordinates of k are in the reciprocal axes of the conventional cell.", "The remaining notes are on the crystal's structure and ground state.", "r²SCAN puts Cu's and Ag's filled d levels too high, so such a compound's gap is typically 0.6 to 1.1 eV too narrow, and can close."], "values": {"electron_mass_mₑ": 0.44, "electron_masses_by_direction_mₑ": {"along b": 0.34, "along c": 0.36, "normal to the bc plane": 1.0}, "electron_density_of_states_mass_mₑ": 0.49, "effective_density_of_conduction_states_at_300_K_per_cm3": 8.5e+18, "conduction_bottom_at": "zone-boundary point k = (1, 0, 0)", "distance_to_the_next_conduction_band_eV": 0.72, "hole_mass_mₑ": 0.65, "hole_masses_by_direction_mₑ": {"along b": 0.32, "along c": 0.68, "normal to the bc plane": 18}, "hole_density_of_states_mass_mₑ": 1.2, "effective_density_of_valence_states_at_300_K_per_cm3": 3.1e+19, "valence_top_at": "Γ", "distance_to_the_next_valence_band_eV": 0.62}, "structure": {"cell": {"a": 17.106, "b": 3.919, "c": 8.338, "beta": 103.43}, "sites": [["Ag", "4i", 0.0202, 0, 0.7123], ["Sr", "4i", 0.3659, 0, 0.9293], ["Lu", "4i", 0.3351, 0, 0.4152], ["S", "2a", 0, 0, 0], ["S", "2d", 0, 0.5, 0.5], ["S", "4i", 0.1732, 0, 0.3656], ["S", "4i", 0.1807, 0, 0.8129]], "relaxed_in": "r²SCAN", "starting_structure": "a calculated one from the Open Quantum Materials Database"}, "ground_state": {"method": "r²SCAN", "program": "dft", "energy_above_hull_meV_per_atom": 13, "magnetic_order": "none"}, "run_times": {"this_property": ["r²SCAN single point with band energies, 6 runs (12 atoms, 36 k-points): from 6 s (bands at 60 k-points) to 13 s (bands at 320 k-points) on 16 vCPUs (AMD EPYC), summing to 57 s.", "BoltzTraP2, band interpolation and Boltzmann transport (12 atoms, 3 bands, 626 irreducible k-points): 20 s on 4 vCPUs (AMD EPYC).", "Together these used 17 vCPU-minutes."]}}